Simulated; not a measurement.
{"series": "Al(N(CH3)2)2(CH3)* → Al(N(CH3)2)(CH3)* + N(CH3)2* on Al₃Ti(110)", "what_changes": "the layer that covers the face", "about": "These values are gathered from the members' own records, and the series may have further members that aren't given here. A pair of members is compared in the methods that have both. The methods disagree on it if two put it in opposite orders, each by more than any stated margin, and it's otherwise too close to tell if one is within that margin. Signs are counted likewise. A percentage is null where the mean size is within the margin. Agreement between methods doesn't show that they're right.", "quantities": [{"quantity": "the top above the free molecule, in eV", "methods_and_checks": ["Plane-wave PAW DFT. rev-vdW-DF2 made the structures and vibrations, from starts that learned potentials proposed, and r²SCAN+rVV10, optB88-vdW and RPBE are single points on those structures. optB88-vdW is close kin to rev-vdW-DF2, so their agreement shows little. RPBE has no dispersion, so it binds large fragments too weakly, to the slab and to each other. A star marks what is adsorbed. Energies are electronic, with no zero-point energy unless they say so. PET-MAD ran with D3 dispersion. A covered cell keeps its whole layer, and no barrier to getting through that is counted. Against 15 barriers of small molecules on Ru, Rh, Ir and NiAl, derived from measurements (three are those of functionals that match molecular beams, one of them RPBE), the mean absolute error was 0.41 eV (46% of the mean size) in rev-vdW-DF2, 0.50 (55%) in r²SCAN+rVV10, 0.35 (39%) in optB88-vdW and 0.16 (18%) in RPBE. On average rev-vdW-DF2 put the 7 from the gas 0.56 eV (77%) too low, the 5 splittings on the surface 0.29 eV (31%) too low and the 3 recombinations 0.28 eV (22%) too high. In rev-vdW-DF2, 29 differences between them of over 0.2 eV (0.87 on average) were 58% off, and 86% had the right sign. So rev-vdW-DF2 missed our pass mark (0.2 eV and 25%, with differences under 50% off and 85% right in sign). RPBE met it. Trends between faces are barely tested. No measured case had a halogen, a precursor or a large ligand, or was on Mo or a silicide. That check is of clean faces. Among spectators only two values were checked, water's binding among O on Ru and CO's barrier to burning among O on Rh (with 0.44 of a layer, against the measured 0.5), and the mean absolute error was 0.18 eV (20% of the mean size) in rev-vdW-DF2, 0.33 (37%) in r²SCAN+rVV10, 0.18 (21%) in optB88-vdW and 0.27 (30%) in RPBE. These are too few for a pass."], "members": [{"member": "none", "rev-vdW-DF2": -1.83, "r²SCAN+rVV10": -1.98, "optB88-vdW": -1.84, "RPBE": -0.31}, {"member": "C*, 12 in the cell, or 8.6 a nm²", "note": "Its own record lists doubts. ", "rev-vdW-DF2": -3.87, "r²SCAN+rVV10": -3.96, "optB88-vdW": -4.15, "RPBE": -2.15}], "agreement": {"margin": 0.05, "all methods but RPBE": {"on_each_member's_sign": {"agree": 2, "disagree": 0}, "on_each_pair's_order": {"agree": 1, "disagree": 0}}, "all methods": {"on_each_member's_sign": {"agree": 2, "disagree": 0}, "on_each_pair's_order": {"agree": 1, "disagree": 0}}, "r²SCAN+rVV10 against rev-vdW-DF2": {"on_each_member's_sign": {"agree": 2, "disagree": 0}, "on_each_pair's_order": {"agree": 1, "disagree": 0}, "mean_difference": -0.12, "mean_absolute_difference_as_percent_of_the_mean_size": 4.2, "mean_absolute_difference_in_changes_between_members_as_percent_of_their_mean_size": 2.9}, "optB88-vdW against rev-vdW-DF2": {"on_each_member's_sign": {"agree": 2, "disagree": 0}, "on_each_pair's_order": {"agree": 1, "disagree": 0}, "mean_difference": -0.145, "mean_absolute_difference_as_percent_of_the_mean_size": 5.1, "mean_absolute_difference_in_changes_between_members_as_percent_of_their_mean_size": 13.2}, "RPBE against rev-vdW-DF2": {"on_each_member's_sign": {"agree": 2, "disagree": 0}, "on_each_pair's_order": {"agree": 1, "disagree": 0}, "mean_difference": 1.62, "mean_absolute_difference_as_percent_of_the_mean_size": 56.8, "mean_absolute_difference_in_changes_between_members_as_percent_of_their_mean_size": 9.8}}}]}